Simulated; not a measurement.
{"property": "binding of a point defect to a dislocation", "host": "GaAs", "host_structure": "zinc-blende", "dislocation": "Frank partial of vacancy type", "burgers_vector": "1/3⟨111⟩, 3.27 Å long", "line": "⟨110⟩", "fault_plane": "{111}", "core": "Ga core", "form": "a bonding that the learned potential proposed, split or spread over 8 Å", "defect": "Zn in place of Ga", "series": ["Substitutes for Ga, and its vacancy, at the Frank partial of vacancy type (Ga core) in GaAs, by defect", "Zn in place of Ga at the dislocations of GaAs, by dislocation"], "definition": "The defect's energy in the perfect crystal less that at its best place found at the core, each over the same cell without it, so that a positive value means attraction. The defect is defined by the atoms added and removed, and may take any shape. The main value has the Fermi level at the middle of each method's own gap, and on each side the charge that HSE06 makes stable there, among those found. The cores' own bands keep their filling.", "cell": "A periodic cell of 616 atoms, 16.0 Å long along the line, has two straight dislocations of opposite sign, joined by a ribbon of intrinsic stacking fault. Each lies 18 Å from the nearest other, and the cell was strained to cancel its mean stress, except along the line. The two cores are chemically unlike, and can carry opposite charges, which shifts each one's electrostatic potential. One dislocation takes the defect.", "method": "Plane-wave PAW DFT in our DFT code, at 0 K, with no vibrations or spin–orbit coupling. Every run has a cutoff of 330 eV (the middle of its fade, and below the program's default for many elements), with our DFT code's larger frozen core for As, and Gaussian smearing of 0.01 eV. r²SCAN relaxed the structures, at its own lattice. The values in HSE06 and a dielectric-dependent r²SCAN hybrid (8.6% exact exchange, which is 1/ε∞ in r²SCAN) are single points on those. Each supercell's energy follows our DFT code's search for lower electronic states, magnetic ones included. The reference is a perfect supercell of 576 atoms with the same length along the line. Forces are under 0.02 eV/Å, at the k-point (¼, ¼, ¼). Charged cells have Kumagai and Oba's correction, with r²SCAN's static permittivity (a mean of 13.7), and the two cells are aligned by the potential at the atoms farthest from the cores. A charge counts only where our own test finds its carriers bound to the defect, and not spread through the cell or along a core. A carrier that only a hybrid's own relaxation would trap is missed.", "search": "At the core the learned potential PET-MAD made 62 relaxations, from unlike sites and from random leaps. At each charge of the main search another learned potential relaxed 42 starts. DFT relaxed 29 structures: the lowest of those and some sites picked for their strain or bonding, and at other charges its own lowest and some with a bond opened. The perfect crystal was searched likewise, with 4 in DFT.", "known_errors": "This kind of calculation missed its small check against measurements. In Si, r²SCAN binds neutral O 44% and neutral B 90% more strongly than measured, and neutral Au 53% more weakly, though measurements average over sites. A weaker check of sites, mostly against images of nitride alloys, passed with 9 of 10: in eight cases in GaN, AlN and diamond (four from one experiment) r²SCAN puts the solute on the observed side of the core, as its size alone would, and in GaN it picks the dislocation that gathers more Al, but not the one that gathers more Mg. Binding energies in other hosts, and the charge levels, are unchecked. In 15 repeats, a cell with 1.8 times the atoms changed r²SCAN's binding by 0.025 eV (3%) on average, and by up to 0.08 eV (20%) for a charged dopant in GaAs. In 5, a longer line changed it by 0.016 eV (1%) on average. In 29 random cases, two searches from different seeds, one twice as wide and neither with exchanges of atoms, gave main values within 0.05 eV in 25. For a vacancy and an interstitial in SiC they differed by 0.6 and 0.7 eV (19 and 66%). In 6 cases the energy at some charge differed by over 0.1 eV, so the other charges and the levels are less sure. On 67 bindings in 14 semiconductors, r²SCAN in VASP differed by 0.024 eV (2%) on average, and at most by 0.18 eV (43%), for Cu in InP. That leaves out five in which VASP ended in another spin state, and those in which it gave no value. In 58 tests of r²SCAN, PBEsol and RPBE on small cells, these settings gave forces within 0.5% of those at 600 eV with the default cores.", "doubts": ["A charged defect's binding here includes the electrostatic potential of a charged line, which depends on the distance to the other core, and in a real crystal on its screening."], "charge": {"at_the_core": -1, "in_the_perfect_crystal": -1}, "binding_energy_eV": {"r²SCAN": 0.28, "HSE06": 0.33, "dielectric-dependent r²SCAN hybrid": 0.31}, "agreement": "All find attraction. They span 0.05 eV, or 16% of their mean size.", "by_charge": {"+3": {"r²SCAN at the core": "3 As + 1 Ga at 2.41–2.66 Å, 0.0 μB, but not stable while the clean core is neutral, so the core itself may hold these carriers", "r²SCAN in the perfect crystal": "not calculated"}, "+2": {"r²SCAN at the core": "3 As + 1 Ga at 2.40–2.70 Å, 1.0 μB, but not stable while the clean core is neutral, so the core itself may hold these carriers", "r²SCAN in the perfect crystal": "not calculated"}, "+1": {"r²SCAN at the core": "3 As + 1 Ga at 2.38–2.62 Å, 0.0 μB", "r²SCAN in the perfect crystal": "leaves holes in a band"}, "0": {"r²SCAN at the core": "3 As + 1 Ga at 2.38–2.70 Å, 1.0 μB", "r²SCAN in the perfect crystal": "leaves holes in a band"}, "−1": {"r²SCAN at the core": "4 As at 2.46–2.61 Å, 0.0 μB", "r²SCAN in the perfect crystal": "4 As at 2.43–2.44 Å, 0.0 μB", "binding_eV": {"r²SCAN": 0.28, "HSE06": 0.33}}}, "charge_levels": {"about": "Transitions between the charges that count, in eV above the perfect crystal's valence edge, so with no shallow, hydrogen-like ones. HSE06 has only the charges that r²SCAN makes stable, or nearly so, in or near its gap, at the core or in the crystal. The core's are given only within the window in which the clean core stays neutral, as judged by the clean array's bands and by opening a bond to trap two carriers.", "r²SCAN": {"crystal's_gap": 0.96, "in_the_perfect_crystal": "none found", "window": [0.09, 0.85], "at_the_core": {"+1/0": 0.12, "0/−1": 0.14}, "binding_eV_with_the_Fermi_level_at_the_window's_ends": [0.36, 0.28]}, "HSE06": {"crystal's_gap": 1.36, "in_the_perfect_crystal": "none found", "window": [0.1, 1.22], "at_the_core": {"+1/−1": 0.29}, "binding_eV_with_the_Fermi_level_at_the_window's_ends": [0.7, 0.33]}}, "by_place": {"about": "r²SCAN's binding at each unlike place that it relaxed, with the charge −1 there and in the perfect crystal.", "columns": ["x from the core's middle (Å)", "y", "the clean site's volume (% over the crystal's)", "nearest atoms", "binding (eV)"], "rows": [[5.3, -1.5, 13.6, "4 As at 2.46–2.61 Å", 0.28], [5.3, -1.5, 12.8, "4 As at 2.46–2.59 Å", 0.27], [-2.4, 0.2, -3.2, "4 As at 2.36–2.57 Å", 0.23], [0.8, -0.2, 9.4, "1 Ga + 3 As at 2.33–2.81 Å", 0.06], [-6.7, 13.2, -0.2, "4 As at 2.43–2.44 Å", 0.03, "between the dislocations"], [-3.5, 3.3, -5.7, "4 As at 2.37–2.42 Å", -0.22]]}, "structures_in_r²SCAN": {"about": "Of the main states. Atoms are given in Å from the guest, with z along the line, and at the core y normal to {111}. The crystal's nearest neighbours are 2.45 Å apart. A Löwdin charge depends on its basis, and suits only a comparison of the two places.", "clean_core": {"period_ang": 8.02, "in_8.02_ang_of_line": {"rings_of_3_4_5_or_7_atoms": {"4": 2, "5": 7, "7": 6}, "atoms_without_their_four_usual_neighbours": {"As bonded to 5 Ga": 2, "Ga bonded to 3 As and 1 Ga": 6}}, "shortest_and_longest_bonds_ang": {"Ga–As": [2.38, 2.72], "Ga–Ga": [2.4, 2.47]}, "least_and_greatest_bond_angle_deg": [75, 157]}, "at_the_core": {"ang_from_the_core's_middle": 5.5, "side": "away from the extra half-plane (stretched)", "clean_site's_Voronoi_volume_percent_over_the_crystal's": 13.6, "clean_site's_neighbours": {"As": 4}, "electron's_potential_energy_at_the_clean_site_over_the_far_atoms'_eV": -0.22, "nearest_atoms": "4 As at 2.46–2.61 Å", "ang_off_its_site": 0.04, "host_atoms_that_moved_over_0.3_bonds": 0, "Lowdin_charge_e": 1.22, "moment_added_to_the_cell_muB": 0.0, "charge_correction_eV": 0.05, "atoms": ["Zn 0.00 0.00 0.00", "As 1.22 -0.82 -1.97", "As 1.22 -0.83 1.98", "As -2.14 -1.39 -0.01", "As 0.02 2.61 -0.01", "Ga 0.05 -0.07 3.99", "Ga 0.05 -0.07 -3.99", "Ga 1.23 -3.32 -2.00", "Ga 1.23 -3.33 2.02", "Ga 3.56 0.03 -2.00", "Ga 3.56 0.03 2.03", "Ga -3.49 -1.01 1.96", "Ga -3.49 -1.02 -1.98", "Ga 1.30 3.43 1.96", "Ga 1.30 3.43 -1.98"]}, "in_the_perfect_crystal": {"nearest_atoms": "4 As at 2.43–2.44 Å", "ang_off_its_site": 0.0, "host_atoms_that_moved_over_0.3_bonds": 0, "Lowdin_charge_e": 1.26, "moment_added_to_the_cell_muB": 0.0, "charge_correction_eV": 0.06, "atoms": ["Zn 0.00 0.00 0.00", "As 1.15 -0.81 1.99", "As 1.15 -0.81 -1.99", "As 0.00 2.44 0.00", "As -2.30 -0.81 0.00", "Ga 0.02 -0.02 3.99", "Ga 3.44 -0.02 2.01", "Ga 1.16 -3.24 2.01", "Ga 0.02 -0.02 -3.99", "Ga 2.28 3.27 0.00", "Ga -1.14 3.27 1.97", "Ga -2.33 -3.24 0.00", "Ga -3.47 -0.02 1.97", "Ga 3.44 -0.02 -2.02", "Ga 1.16 -3.24 -2.02", "Ga -1.14 3.27 -1.98", "Ga -3.47 -0.02 -1.98"]}}, "run_times": ["r²SCAN relaxation of the host alone in the dipole's cell, with a search for lower electronic states, in our DFT code (616 atoms): 56 s on one H200.", "a search of a defect's sites and shapes, with the learned potential PET-MAD, 2 runs (576 to 616 atoms): 152 to 413 s each on 16 vCPUs (AMD EPYC, Intel Xeon).", "r²SCAN relaxation of the defect in the dipole's cell, with a search for lower electronic states, in our DFT code, 29 runs (616 atoms): 52 to 125 s each on one H100.", "relaxations with a learned potential, and not DFT, 8 runs (576 to 616 atoms): 2 to 8 s each on one shared H100.", "r²SCAN relaxation of the host after the guest has left, in the dipole's cell, with a search for lower electronic states, in our DFT code, 3 runs (616 atoms): 61 to 73 s each on one H100.", "HSE06 single point of the defect in the dipole's cell, with a search for lower electronic states, in our DFT code, 4 runs (616 atoms): 123 to 155 s each on one H100.", "HSE06 single point of the host alone in the dipole's cell, with a search for lower electronic states, in our DFT code (616 atoms): 108 s on one H200.", "r²SCAN relaxation of carriers that the clean core traps, in the dipole's cell, with a search for lower electronic states, in our DFT code, 2 runs (616 atoms): 59 to 102 s each on one H200.", "HSE06 single point of carriers that the clean core traps, in the dipole's cell, with a search for lower electronic states, in our DFT code (616 atoms): 102 s on one H200.", "dielectric-dependent r²SCAN hybrid single point of the defect in the dipole's cell, with a search for lower electronic states, in our DFT code (616 atoms): 158 s on one H100.", "dielectric-dependent r²SCAN hybrid single point of the host alone in the dipole's cell, with a search for lower electronic states, in our DFT code (616 atoms): 134 s on one H200.", "r²SCAN relaxation of the host alone in the perfect supercell, with a search for lower electronic states, in our DFT code (576 atoms): 41 s on one H100.", "r²SCAN relaxation of the defect in the perfect supercell, with a search for lower electronic states, in our DFT code, 4 runs (576 atoms): 44 to 91 s each on one H100.", "HSE06 single point of the defect in the perfect supercell, with a search for lower electronic states, in our DFT code (576 atoms): 99 s on one H100.", "HSE06 single point of the host alone in the perfect supercell, with a search for lower electronic states, in our DFT code (576 atoms): 87 s on one H200.", "dielectric-dependent r²SCAN hybrid single point of the defect in the perfect supercell, with a search for lower electronic states, in our DFT code (576 atoms): 128 s on one H100.", "dielectric-dependent r²SCAN hybrid single point of the host alone in the perfect supercell, with a search for lower electronic states, in our DFT code (576 atoms): 114 s on one H200."]}